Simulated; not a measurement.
{"formula": "Rb3KCe2Se6", "space_group": "C2/m", "property": "band gap", "method": {"name": "HSE06, without phonons or spin–orbit coupling, but for the values that name the coupling", "program": "dft", "known_error": "In our three tests on gaps that end in an empty f level, HSE06 without spin–orbit coupling lay 0 to 1.1 eV above the measured optical gap."}, "notes": ["The change that spin–orbit coupling makes to the gap is from HSE06 made self-consistent with it.", "Coordinates of k are in the reciprocal axes of the conventional cell.", "The remaining notes are on the crystal's structure and ground state.", "r²SCAN leaves the 4f electron of trivalent Ce at the Fermi level, which can make an insulator a metal. A partly filled 4f shell has several states in r²SCAN, and a calculation can end in one that is up to 0.1 eV per atom above the lowest."], "caution": "The crystal's structure or ground state is in some doubt; see the notes after the results.", "structure": {"cell": {"a": 20.059, "b": 4.367, "c": 9.419, "beta": 106.6}, "sites": [["Rb", "2a", 0, 0, 0], ["Rb", "4i", 0.3455, 0, 0.6679], ["K", "2c", 0, 0, 0.5], ["Ce", "4i", 0.3329, 0, 0.1691], ["Se", "4i", 0.1729, 0, 0.635], ["Se", "4i", 0.1797, 0, 0.0496], ["Se", "4i", 0.4729, 0, 0.2401]], "relaxed_in": "r²SCAN+rVV10", "starting_structure": "a calculated one from the Alexandria database"}, "values": {"band_gap_eV": 1.67, "gap_type": "indirect", "valence_top_at": "Γ", "conduction_bottom_at": "zone-boundary point k = (0.5, 0.5, −0.5)", "least_direct_gap_eV": 1.8, "least_direct_gap_at": "Γ", "band_gap_with_spin_orbit_eV": 1.52, "least_direct_gap_with_spin_orbit_eV": 1.58}, "ground_state": {"method": "r²SCAN+rVV10", "program": "dft", "energy_above_hull_meV_per_atom": 22, "band_gap_eV": 0.85, "magnetic_order": "none"}, "notes_on_the_results": {"notes": ["The remaining notes are on the crystal's structure and ground state.", "Its Ce comes out tetravalent, with no moment, which is doubtful in a compound without N, O, F or Cl: in our tests Ce was trivalent in all 30 such compounds that had a gap and a measured structure, though most of their formulas ask for that. So the real crystal, if it exists, may have moments on Ce, and then a narrower gap or none, whatever the method's usual error."]}, "run_times": {"this_property": ["HSE06 single point with band energies, 2 runs (12 atoms): 1.9 min (15 k-points, bands at 5 k-points) and 3.8 min (36 k-points, bands at 3 k-points) on 16 vCPUs (Intel Xeon).", "r²SCAN+SOC single point with band energies (12 atoms, 36 k-points, with a search for the band edges over many further k-points): 30 s on 16 vCPUs (Intel Xeon).", "HSE06+SOC single point with band energies (12 atoms, 15 k-points, bands at 3 k-points): 5.7 min on 32 vCPUs (Intel Xeon).", "r²SCAN single point, 2 runs (12 atoms): 15 s (24 k-points) and 38 s (108 k-points) on 4 vCPUs (Intel Xeon).", "r²SCAN single point with band energies (12 atoms, 64 k-points, bands at 87 k-points): 25 s on 16 vCPUs (Intel Xeon).", "r²SCAN single point with band energies (12 atoms, 64 k-points, bands at 13 k-points): 51 s on 4 vCPUs (Intel Xeon).", "Together these used 4.9 vCPU-hours."]}}